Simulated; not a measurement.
{"step": "CH3NCCH* → CH2NCCH* + H*", "face": "Ru(10-11)", "about": "Part of a network of reactions for the thermal atomic layer deposition of Ru on itself. The slab was cut from the crystal at rev-vdW-DF2's lattice (a = 2.711, c = 4.276 Å), and is 6.5 Å thick, with its lowest 50% of atoms held. In rev-vdW-DF2 its surface energy is 10% above that of the lowest face that was tried, (0001). In rev-vdW-DF2's tests of this slab with Cl, CO and an adatom, a finer k-mesh than the energies' moved an energy of adsorption by up to 0.02 eV (1.0%), a wider cell (where the site was the same) by 0.008 eV (0.4%), and more held layers by 0.09 eV (4.8%), where the percentages are of those energies' mean size.", "method": "Plane-wave PAW DFT in our DFT code. rev-vdW-DF2 made the structures and vibrations, from starts that learned potentials proposed, and r²SCAN+rVV10, optB88-vdW and RPBE are single points on those structures. optB88-vdW is close kin to rev-vdW-DF2, so their agreement shows little, and RPBE has no dispersion, so it binds large fragments too weakly. A star marks what is adsorbed. Each fragment is alone in its cell on a clean face, where a film that grows is crowded and rough. Energies are electronic, with no zero-point energy unless they say so. The slab is Ru56, with its lowest 28 atoms held, in a cell of 0.93 nm² by 22.5 Å, with a dipole correction. Its k-mesh is 2×2 shifted for structures and 3×3 for energies, which are extrapolated from a Gaussian smearing of 0.2 eV. Each energy had a search for lower electronic states. rev-vdW-DF2's also tested for a magnet, and the other methods have spin only where it found one. Wavenumbers are with the slab held still, so by the reduced mass the stretch of a bond to one of its atoms is too low, by up to about half where that atom is much the lighter. Reactants and products are each at their lowest found, and apart, from runs that aren't among those timed here. Atoms count as bonded within 1.22 times the sum of their covalent radii plus 0.1 Å, and hollows of different stacking aren't told apart.", "search": "The learned potential PET-MAD began 18 scans and 40 guesses with the bonds half made, and refined the lowest, which it also tried at 24 other places. Another learned potential climbed from 32 copies of the lowest tops. DFT tried 2 of the lowest paths, and a lower one may exist. Moves between sites and conformers are taken to be faster than the step. One calculator jumped between all these structures, which is the likely cause of any warning on its trajectory's energy.", "known_errors": ["Against 15 barriers of small molecules on Ru, Rh, Ir and NiAl, derived from measurements (three are those of functionals that match molecular beams, one of them RPBE), the mean absolute error was 0.41 eV (46% of the mean size) in rev-vdW-DF2, 0.50 (55%) in r²SCAN+rVV10, 0.35 (39%) in optB88-vdW and 0.16 (18%) in RPBE. On average rev-vdW-DF2 put the 7 from the gas 0.56 eV (77%) too low, the 5 splittings on the surface 0.29 eV (31%) too low and the 3 recombinations 0.28 eV (22%) too high. In rev-vdW-DF2, 29 differences between them of over 0.2 eV (0.87 on average) were 58% off, and 86% had the right sign. So rev-vdW-DF2 missed our pass mark (0.2 eV and 25%, with differences under 50% off and 85% right in sign). RPBE met it. Trends between faces are barely tested. No measured case had a halogen, a precursor or a large ligand, or was on Mo or a silicide.", "A random 162 steps were searched again on PET-MAD alone, about three times as hard and from another seed. In rev-vdW-DF2 its top was over 0.1 eV lower (about 14% of a typical barrier) in 24, and that much higher in 11. Only 10 of the lower ones were converged saddles that lead to the products, and those were at most 0.5 eV lower.", "As a test of the program alone, VASP made r²SCAN+rVV10 single points on the same structures for 1099 steps of smaller fragments without spin. Its barriers differed from our DFT code's by a mean 0.004 eV (0.6% of their mean size), and by at most 0.03."], "outcome": "The top is a saddle that was converged on DFT's forces, with a negative curvature along its mode. DFT relaxations from its two sides gave the structures before and after it. Those could stop at 0.05 eV/Å, so either may be a shelf and no true minimum.", "top_above_the_reactants_eV": {"rev-vdW-DF2": 0.74, "r²SCAN+rVV10": 0.73, "optB88-vdW": 0.8, "RPBE": 0.87, "range": "0.14 eV, 18% of their mean size (0.07 eV without RPBE)"}, "reaction_energy_eV": {"rev-vdW-DF2": -0.01, "r²SCAN+rVV10": -0.06, "optB88-vdW": 0.05, "RPBE": 0.15, "range": "0.21 eV, of values near zero (0.11 eV without RPBE)", "signs": "differ"}, "rates": {"about": "By transition-state theory, at kT/h over the highest in free energy of the top and the two sides, with no tunnelling, diffusion or count of equivalent paths. Where two fragments meet, a constant is per site, and is to be multiplied by both coverages. The adsorbate's atoms vibrate harmonically on a rigid slab, with imaginary modes and those under 50 cm⁻¹ raised to that, which understates the entropy of what is loosely bound.", "°C": [200, 300, 400], "forward": {"rev-vdW-DF2_zero_point_change_to_the_top_eV": -0.15, "rev-vdW-DF2_prefactor_over_the_top_at_300_°C_per_s": "2.1e+12", "log10_rate_constant_per_s": {"rev-vdW-DF2": [6.0, 7.1, 8.0], "r²SCAN+rVV10": [6.0, 7.2, 8.0], "optB88-vdW": [5.4, 6.6, 7.5], "RPBE": [4.6, 6.0, 7.0], "range": [1.4, 1.2, 1.0], "range_without_RPBE": [0.6, 0.6, 0.5]}}, "backward": {"rev-vdW-DF2_zero_point_change_to_the_top_eV": -0.01, "rev-vdW-DF2_prefactor_over_the_top_at_300_°C_per_s": "1.5e+13", "log10_rate_constant_per_s": {"rev-vdW-DF2": [5.3, 6.7, 7.7], "r²SCAN+rVV10": [4.7, 6.2, 7.3], "optB88-vdW": [5.3, 6.7, 7.7], "RPBE": [5.5, 6.9, 7.9], "range": [0.8, 0.7, 0.6], "range_without_RPBE": [0.6, 0.5, 0.4]}}}, "in_rev-vdW-DF2": {"apart": {"CH3NCCH*": "C to 3 Ru; C to 2 Ru; N to 2 Ru", "CH2NCCH*": "C to 2 Ru (×2); N to 2 Ru; C to 1 Ru", "H*": "H to 3 Ru"}, "along_the_path": {"before": {"eV_against_the_top_on_the_structures_mesh": -0.73, "parting_C5–H7_Å": 1.1, "bonded": "C to 2 Ru (×2); N to 2 Ru"}, "top": {"eV_against_the_top_on_the_structures_mesh": 0.0, "parting_C5–H7_Å": 1.53, "bonded": "C to 2 Ru (×2); N to 2 Ru; C to 1 Ru; H to 1 Ru"}, "after": {"eV_against_the_top_on_the_structures_mesh": -0.63, "parting_C5–H7_Å": 2.53, "bonded": "C to 2 Ru (×2); N to 2 Ru; C to 1 Ru; H to 3 Ru"}}, "at_the_top": {"bonds_to_the_slab_Å": {"C1–Ru(s)": [2.13, 2.14], "C3–Ru(s)": [2.0, 2.16], "N4–Ru(s)": [2.12, 2.15], "C5–Ru(s)": [2.23], "H7–Ru(s)": [1.7]}, "own_bonds_Å": {"C1–H2": 1.1, "C1–C3": 1.42, "C3–N4": 1.41, "N4–C5": 1.41, "C5–H6": 1.09, "C5–H8": 1.1}, "bader_charge_e": -0.82, "bader_charges_e": {"C1": -0.31, "H2": 0.06, "C3": 0.09, "N4": -1.04, "C5": 0.29, "H6": 0.08, "H7": -0.04, "H8": 0.07}, "work_function_eV": {"clean": 5.2, "with_it": 4.4}, "d_band_centre_of_the_bonded_atoms_when_clean_eV": -1.38, "largest_move_of_a_slab_atom_Å": 0.14, "wavenumbers_cm-1": "914i 159 213 242 276 325 381 416 489 513 666 696 845 885 1003 1070 1132 1153 1291 1413 1762 2987 3006 3093", "structure_Å": "C1 0.00 0.00 1.55; H2 0.23 0.49 2.50; C3 -1.20 -0.65 1.19; N4 -2.57 -0.62 1.51; C5 -3.15 0.39 2.31; H6 -4.08 0.09 2.80; H7 -3.55 1.68 1.60; H8 -2.44 0.93 2.95; Ru(s) -0.71 0.84 -0.29; Ru(s) 1.48 -0.55 0.12; Ru(s) -0.75 -1.95 -0.27; Ru(s) -3.38 0.84 0.14; Ru(s) -3.41 -1.97 0.10"}}, "run_times": ["a search for a fragment's poses with the learned potential PET-MAD (64 atoms): 336 s on 16 vCPUs (AMD EPYC).", "a search for a step's saddles with the learned potential PET-MAD (64 atoms): 439 s on 16 vCPUs (AMD EPYC).", "rev-vdW-DF2 search for a saddle and its ends in our DFT code, with the learned potential PET-MAD choosing the steps (64 atoms): 332 s on 16 vCPUs (AMD EPYC).", "rev-vdW-DF2 relaxation of a slab in our DFT code (56 atoms): 27 s on 16 vCPUs (AMD EPYC).", "rev-vdW-DF2 single point on a slab in our DFT code, with a search for lower electronic states, 3 runs (56 to 64 atoms): 19 to 218 s each on 16 vCPUs (AMD EPYC).", "r²SCAN+rVV10 single point on a slab in our DFT code, with a search for lower electronic states, 2 runs (56 to 64 atoms): 134 to 186 s each on 16 vCPUs (AMD EPYC).", "optB88-vdW single point on a slab in our DFT code, with a search for lower electronic states, 2 runs (56 to 64 atoms): 27 to 45 s each on 16 vCPUs (AMD EPYC).", "RPBE single point on a slab in our DFT code, with a search for lower electronic states, 2 runs (56 to 64 atoms): 53 to 65 s each on 16 vCPUs (AMD EPYC, Intel Xeon).", "searches for saddles and their ends with a learned potential, and not DFT (64 atoms): 15 s on one shared H100.", "rev-vdW-DF2 force constants of an adsorbate by finite differences in our DFT code, 2 runs (64 atoms): 224 to 266 s each on 16 vCPUs (AMD EPYC)."]}